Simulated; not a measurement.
{"formula": "Mn5FeGe3", "space_group": "P6_3/mcm", "property": "orbital make-up of the electronic states", "method": {"name": "r²SCAN, with Löwdin's projections of the states", "program": "our DFT code", "known_error": "In our tests on 61 crystals, our DFT code and VASP agreed within 0.05 eV on a centre and 1 point on a share nine times in ten, but another choice of orbitals often changes a share by 10 to 60% of itself, and typically moves a centre by 0.1 eV, or by 0.3 for an early metal's d and 0.7 for a metal's p."}, "notes": ["Our DFT code projects the states on free atoms' orbitals, made orthogonal by Löwdin's method, and our own script averages over energy, so counts and shares are approximate.", "A shell's centre is the mean energy of the middle 80% of its filled states, over all its element's atoms, and its marks are the means around their 10% and 90% points. Its count includes its share of the bonds, so a formally empty shell has one too.", "Energies are from the Fermi level, and states are counted down to −12 eV, or −17 for Ge 4s and Ge 4p. A shell may have gaps between its marks, so its centre is a mean and needn't be a level. Weight in a distant band can pull a mark far out, and the centre too.", "Densities of states are of both spins, and are converged to about 5%, except beside narrow peaks and in dips. Those at the Fermi level are averaged over about 0.1 eV, so beside a steep edge they take in its tail.", "The rest of the states lies in shells that aren't named, such as most elements' outer s, or in no orbital, as between the atoms. Most metals' empty p shells aren't projected on, so their neighbours' counts and shares take in part of that weight.", "The remaining notes are on the crystal's structure and ground state.", "r²SCAN puts the magnetic metals Cr, Fe and Co too low in energy beside many of their compounds, so one that has been made can seem unstable, most of all where that element is among its competing phases.", "r²SCAN can give a metal moments that are too large, or that the real one lacks, and can choose the wrong order.", "r²SCAN's large moments on Mn made several metals' volumes over 5% too large in our tests."], "caution": "The crystal's structure or ground state is in some doubt; see the notes after the results.", "structure": {"cell": {"a": 7.381, "c": 5.276}, "sites": [["Mn", "4d", "1/3", "2/3", 0], ["Mn", "6g", 0.3006, 0, 0.25], ["Fe", "2b", 0, 0, 0], ["Ge", "6g", 0.642, 0, 0.25]], "relaxed_in": "r²SCAN", "starting_structure": "a calculated one from the Alexandria database"}, "values": {"filled_shells": {"Mn 3d": {"electrons_per_atom": 5.8, "centre_eV": -2.75, "lower_mark_eV": -4.7, "upper_mark_eV": -0.9}, "Fe 3d": {"electrons_per_atom": 6.8, "centre_eV": -2.47, "lower_mark_eV": -4.5, "upper_mark_eV": -0.9}, "Ge 4s": {"electrons_per_atom": 1.5, "centre_eV": -9.72, "lower_mark_eV": -11.3, "upper_mark_eV": -5.1}, "Ge 4p": {"electrons_per_atom": 3.4, "centre_eV": -4.07, "lower_mark_eV": -6.5, "upper_mark_eV": -1.3}}, "states_at_the_fermi_level_per_eV_per_atom": 0.59, "mean_states_per_eV_per_atom_in_ranges_from_the_fermi_level": {"−1.5 to 0 eV": 0.63, "−0.3 to 0 eV": 0.58, "0 to 0.3 eV": 0.54, "0 to 1.5 eV": 0.62}, "shares_at_the_fermi_level_percent": {"Mn 3d": 66, "Fe 3d": 12, "Ge 4p": 11, "Ge 4s": 2, "the rest": 10}, "states_at_the_fermi_level_per_eV_per_atom_of_its_element": {"Mn 3d": 0.7, "Fe 3d": 0.64, "Ge 4s": 0.032, "Ge 4p": 0.2}}, "ground_state": {"method": "r²SCAN", "program": "our DFT code", "energy_above_hull_meV_per_atom": 69, "magnetic_order": "antiferromagnetic", "kind_of_order_is_decided_in_this_method": false}, "notes_on_the_results": {"notes": ["Within 1.5 eV of the Fermi level the density of states, per eV and atom and averaged over about 0.1 eV, is highest (0.99) at the lower end of that range. Within 1.5 eV of the Fermi level it is lowest (0.48) at −0.90 eV.", "The remaining notes are on the crystal's structure and ground state.", "The magnetic order is undecided, since the lowest states are too close to rank with confidence.", "In its magnetic order, a distortion strains the crystal by up to 0.5% and shifts atoms by up to 0.04 Å, which is averaged out in the structure that is given."]}, "run_times": {"this_property": ["Our DFT code, r²SCAN single point with density of states (36 atoms, 105 k-points, 702-point k-mesh for the density of states, spin-polarised): 4.6 min on 16 vCPUs (AMD EPYC)."]}}